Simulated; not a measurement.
{"formula": "C24H26Cr", "space_group": "P-1", "property": "electric field gradients and quadrupole couplings", "method": {"name": "r²SCAN+rVV10", "program": "dft", "known_error": "In our tests on 74 crystals, none a known magnet or with a U, 83 quadrupole couplings lay typically 10% from the measured ones, but small ones can be far off, and in four salts with nearly degenerate d orbitals Fe's Mössbauer splittings were mostly 1.6 to 3 times too large."}, "notes": ["The gradients are for atoms at rest. Vzz is the tensor's principal value of largest size. A coupling is the size of eQVzz/h, for the isotope's tabulated quadrupole moment Q (Stone, IAEA, INDC(NDS)-0833, 2021). A site's number counts its element's sites in the structure's order.", "The gradients are those of the magnetic state, whose order, uneven filling of the orbitals or slight distortion can give a site a gradient or an asymmetry that the structure's symmetry forbids. Where it makes a site's atoms differ, the largest is given. An NQR line leaves out the hyperfine field of that order, which would split it.", "Our tests had no ²H. Where water or a CH₃, NH₃ or NH₄ group turns, a measured coupling is an average, and can be far smaller.", "The remaining notes are on the crystal's structure and ground state.", "Without a U, the gap in r²SCAN+rVV10 of a compound with moments on an open d shell can be several times too narrow.", "r²SCAN+rVV10 can choose the wrong magnetic order, or give one to a crystal that really has none."], "values": {"sites": {"Cr": {"Vzz_1e21_V_per_m2": -4.11, "asymmetry": 0.34, "Vzz_axis": "towards a neighbouring C", "isotope": "53Cr", "quadrupole_coupling_size_MHz": 14.9, "highest_NQR_line_MHz": 7.6}, "C1": {"Vzz_1e21_V_per_m2": 0.58, "asymmetry": 0.16}, "C2": {"Vzz_1e21_V_per_m2": 1.98, "asymmetry": 0.34}, "C3": {"Vzz_1e21_V_per_m2": 2.38, "asymmetry": 0.16}, "C4": {"Vzz_1e21_V_per_m2": 1.03, "asymmetry": 0.34}, "C5": {"Vzz_1e21_V_per_m2": 2.39, "asymmetry": 0.24}, "C6": {"Vzz_1e21_V_per_m2": 2.4, "asymmetry": 0.15}, "C7": {"Vzz_1e21_V_per_m2": 2.27, "asymmetry": 0.08}, "C8": {"Vzz_1e21_V_per_m2": 2.34, "asymmetry": 0.25}, "C9": {"Vzz_1e21_V_per_m2": 0.82, "asymmetry": 0.24}, "C10": {"Vzz_1e21_V_per_m2": 2.07, "asymmetry": 0.28}, "C11": {"Vzz_1e21_V_per_m2": 1.01, "asymmetry": 0.25}, "C12": {"Vzz_1e21_V_per_m2": 0.59, "asymmetry": 0.41}, "H1": {"Vzz_1e21_V_per_m2": 2.78, "asymmetry": 0.03, "isotope": "2H", "quadrupole_coupling_size_MHz": 0.192, "highest_NQR_line_MHz": 0.145}, "H2": {"Vzz_1e21_V_per_m2": 2.81, "asymmetry": 0.03, "isotope": "2H", "quadrupole_coupling_size_MHz": 0.194, "highest_NQR_line_MHz": 0.147}, "H3": {"Vzz_1e21_V_per_m2": 2.93, "asymmetry": 0.07, "isotope": "2H", "quadrupole_coupling_size_MHz": 0.203, "highest_NQR_line_MHz": 0.156}, "H4": {"Vzz_1e21_V_per_m2": 2.93, "asymmetry": 0.08, "isotope": "2H", "quadrupole_coupling_size_MHz": 0.202, "highest_NQR_line_MHz": 0.156}, "H5": {"Vzz_1e21_V_per_m2": 2.73, "asymmetry": 0.04, "isotope": "2H", "quadrupole_coupling_size_MHz": 0.189, "highest_NQR_line_MHz": 0.143}, "H6": {"Vzz_1e21_V_per_m2": 2.85, "asymmetry": 0.04, "isotope": "2H", "quadrupole_coupling_size_MHz": 0.197, "highest_NQR_line_MHz": 0.15}, "H7": {"Vzz_1e21_V_per_m2": 2.93, "asymmetry": 0.07, "isotope": "2H", "quadrupole_coupling_size_MHz": 0.202, "highest_NQR_line_MHz": 0.155}, "H8": {"Vzz_1e21_V_per_m2": 2.77, "asymmetry": 0.02, "isotope": "2H", "quadrupole_coupling_size_MHz": 0.192, "highest_NQR_line_MHz": 0.145}, "H9": {"Vzz_1e21_V_per_m2": 2.82, "asymmetry": 0.02, "isotope": "2H", "quadrupole_coupling_size_MHz": 0.195, "highest_NQR_line_MHz": 0.147}, "H10": {"Vzz_1e21_V_per_m2": 2.9, "asymmetry": 0.08, "isotope": "2H", "quadrupole_coupling_size_MHz": 0.201, "highest_NQR_line_MHz": 0.154}, "H11": {"Vzz_1e21_V_per_m2": 2.79, "asymmetry": 0.03, "isotope": "2H", "quadrupole_coupling_size_MHz": 0.193, "highest_NQR_line_MHz": 0.146}, "H12": {"Vzz_1e21_V_per_m2": 2.75, "asymmetry": 0.03, "isotope": "2H", "quadrupole_coupling_size_MHz": 0.19, "highest_NQR_line_MHz": 0.144}, "H13": {"Vzz_1e21_V_per_m2": 2.77, "asymmetry": 0.02, "isotope": "2H", "quadrupole_coupling_size_MHz": 0.192, "highest_NQR_line_MHz": 0.145}}}, "structure": {"cell": {"a": 7.25, "b": 8.342, "c": 8.544, "alpha": 70.46, "beta": 75.21, "gamma": 71.9}, "sites": [["Cr", "1a", 0, 0, 0], ["C", "2i", 0.1692, 0.1329, 0.2448], ["C", "2i", 0.1777, 0.3547, 0.8446], ["C", "2i", 0.1886, 0.4171, 0.671], ["C", "2i", 0.219, 0.0674, 0.0928], ["C", "2i", 0.2258, 0.1725, 0.9198], ["C", "2i", 0.2443, 0.3016, 0.5699], ["C", "2i", 0.2872, 0.8877, 0.0933], ["C", "2i", 0.2853, 0.0537, 0.8156], ["C", "2i", 0.3069, 0.7371, 0.249], ["C", "2i", 0.2921, 0.1209, 0.6403], ["C", "2i", 0.3166, 0.8768, 0.9254], ["C", "2i", 0.3834, 0.7134, 0.8696], ["H", "2i", 0.0714, 0.0637, 0.3469], ["H", "2i", 0.097, 0.2729, 0.2159], ["H", "2i", 0.135, 0.4452, 0.9212], ["H", "2i", 0.1546, 0.5574, 0.6115], ["H", "2i", 0.1635, 0.7285, 0.3283], ["H", "2i", 0.3752, 0.6127, 0.2183], ["H", "2i", 0.2499, 0.3552, 0.4348], ["H", "2i", 0.3023, 0.1131, 0.2941], ["H", "2i", 0.3173, 0.6094, 0.9587], ["H", "2i", 0.3333, 0.0322, 0.562], ["H", "2i", 0.3452, 0.7368, 0.7467], ["H", "2i", 0.3991, 0.7516, 0.3242], ["H", "2i", 0.4566, 0.338, 0.1419]], "relaxed_in": "r²SCAN+rVV10", "starting_structure": "a measured one from the Crystallography Open Database"}, "ground_state": {"method": "r²SCAN+rVV10", "program": "dft", "energy_above_hull_meV_per_atom": 122, "magnetic_order": "antiferromagnetic"}, "notes_on_the_results": {"notes": ["By Löwdin's projections, Cr's d orbitals hold 4.73 electrons, and dxy + dx²−y² − (dxz + dyz)/2 − dz² is −0.05, with z along the axis of Vzz. These counts move charge from anions to cations, so they compare only between sites with like neighbours, and to about 0.03 electron. A positive imbalance makes Vzz more positive, but uneven p orbitals, which aren't counted, often outweigh it.", "The remaining notes are on the crystal's structure and ground state.", "The spins lie 7.3 Å or more apart and hardly couple, so they would be paramagnetic at all but the lowest temperatures."]}, "run_times": {"this_property": ["r²SCAN+rVV10 single point with electric field gradients (102 atoms, 48 k-points, spin-polarised): 2.7 min on 16 vCPUs (Intel Xeon).", "r²SCAN+rVV10 single point (102 atoms, 48 k-points, spin-polarised): 3.8 min on 16 vCPUs (Intel Xeon).", "Together these used 1.7 vCPU-hours."]}}